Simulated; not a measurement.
{"formula": "C12H12CdN12", "space_group": "P-1", "property": "spin–orbit splittings at the band edges", "method": {"name": "r²SCAN with spin–orbit coupling", "program": "dft", "known_error": "In our tests on 11 semiconductors with no atom heavier than tellurium, r²SCAN's split-off energies were typically 5% under the measured ones (in Carrier and Wei, arXiv:cond-mat/0403409), while its gaps are usually too narrow, and its spin splittings have had only one test against measurement (Sakano et al., arXiv:1205.3005)."}, "notes": ["The bands, and so the gap, were made self-consistent with spin–orbit coupling, with no atom moved.", "The crystal has an inversion, which with time reversal keeps every level twofold, so no band's spins are split.", "Coordinates of k are in the reciprocal axes of the conventional cell.", "The remaining notes are on the crystal's structure and ground state.", "The gap in r²SCAN+rVV10 is typically 20 to 30% too narrow, by our tests."], "structure": {"cell": {"a": 6.346, "b": 7.591, "c": 9.673, "alpha": 104.85, "beta": 96.82, "gamma": 112.52}, "sites": [["Cd", "1a", 0, 0, 0], ["C", "2i", 0.0894, 0.9549, 0.6599], ["C", "2i", 0.2603, 0.7325, 0.141], ["C", "2i", 0.2631, 0.8249, 0.7725], ["C", "2i", 0.3451, 0.4634, 0.1319], ["C", "2i", 0.4006, 0.5253, 0.5219], ["C", "2i", 0.4911, 0.7524, 0.5893], ["N", "2i", 0.1165, 0.9112, 0.7866], ["N", "2i", 0.1872, 0.836, 0.1018], ["N", "2i", 0.2082, 0.8986, 0.5689], ["N", "2i", 0.3521, 0.3076, 0.0841], ["N", "2i", 0.3186, 0.8164, 0.643], ["N", "2i", 0.3483, 0.6341, 0.2], ["H", "2i", 0.0172, 0.9699, 0.3645], ["H", "2i", 0.2549, 0.4684, 0.4252], ["H", "2i", 0.3357, 0.7742, 0.8527], ["H", "2i", 0.3327, 0.4517, 0.6012], ["H", "2i", 0.3612, 0.1899, 0.3159], ["H", "2i", 0.4522, 0.172, 0.4903]], "relaxed_in": "r²SCAN+rVV10", "starting_structure": "a measured one from the Crystallography Open Database"}, "values": {"r²SCAN_gap_without_the_coupling_eV": 4.7, "r²SCAN_gap_with_the_coupling_eV": 4.7, "valence_top_at": "zone-boundary point k = (0, 0.5, −0.5)", "conduction_bottom_at": "Γ", "valence_spin_splitting_meV": 0, "valence_spin_splitting_coefficient_α_eV_Å": 0, "conduction_spin_splitting_meV": 0, "conduction_spin_splitting_coefficient_α_eV_Å": 0}, "ground_state": {"method": "r²SCAN+rVV10", "program": "dft", "energy_above_hull_meV_per_atom": 231, "magnetic_order": "none"}, "notes_on_the_results": {"notes": ["Without the coupling, neither edge is a threefold level that lies clear of the other bands, so no split-off energy is given.", "The remaining notes are on the crystal's structure and ground state.", "Its volume ends 6% smaller than in the measured structure from which it began. The calculation leaves out thermal and zero-point expansion."]}, "run_times": {"this_property": ["r²SCAN single point, 2 runs (37 atoms): 9 s (36 k-points) and 19 s (120 k-points) on 16 vCPUs (AMD EPYC).", "r²SCAN single point with band energies, 2 runs (37 atoms, 36 k-points): 12 s (bands at 52 k-points) and 20 s (bands at 103 k-points) on 16 vCPUs (AMD EPYC).", "r²SCAN+SOC single point with band energies (37 atoms, 36 k-points, with a search for the band edges over many further k-points): 25 s on 16 vCPUs (AMD EPYC).", "Together these used 23 vCPU-minutes."]}}